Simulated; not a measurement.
{"formula": "Ba2LaFe2O7", "space_group": "I4/mmm", "property": "electric field gradients and quadrupole couplings", "method": {"name": "r²SCAN+U (U = 2.5 eV on Fe)", "program": "dft", "known_error": "In our tests on 74 crystals, none a known magnet or with a U, 83 quadrupole couplings lay typically 10% from the measured ones, but small ones can be far off, and in four salts with nearly degenerate d orbitals Fe's Mössbauer splittings were mostly 1.6 to 3 times too large."}, "notes": ["The gradients are for atoms at rest. Vzz is the tensor's principal value of largest size. A coupling is the size of eQVzz/h, for the isotope's tabulated quadrupole moment Q (Stone, IAEA, INDC(NDS)-0833, 2021). A site's number counts its element's sites in the structure's order.", "The gradients are those of the magnetic state, whose order, uneven filling of the orbitals or slight distortion can give a site a gradient or an asymmetry that the structure's symmetry forbids. Where it makes a site's atoms differ, the largest is given. An NQR line leaves out the hyperfine field of that order, which would split it.", "The remaining notes are on the crystal's structure and ground state.", "r²SCAN+U can choose the wrong magnetic order, or give one to a crystal that really has none."], "caution": "Some of these results are doubtful; see the notes after them.", "values": {"sites": {"Ba": {"Vzz_1e21_V_per_m2": 1.0, "asymmetry": 0.0, "isotope": "137Ba", "quadrupole_coupling_size_MHz": 5.71, "highest_NQR_line_MHz": 2.85}, "La": {"Vzz_1e21_V_per_m2": 0.09, "asymmetry": 0.0, "Vzz_axis": "along c", "isotope": "139La", "quadrupole_coupling_size_MHz": 0.424, "highest_NQR_line_MHz": 0.091}, "Fe": {"Vzz_1e21_V_per_m2": -2.8, "asymmetry": 0.0}, "O1": {"Vzz_1e21_V_per_m2": 9.92, "asymmetry": 0.0, "isotope": "17O", "quadrupole_coupling_size_MHz": 6.14, "highest_NQR_line_MHz": 1.84}, "O2": {"Vzz_1e21_V_per_m2": 4.25, "asymmetry": 0.0, "isotope": "17O", "quadrupole_coupling_size_MHz": 2.63, "highest_NQR_line_MHz": 0.789}, "O3": {"Vzz_1e21_V_per_m2": 7.2, "asymmetry": 0.15, "isotope": "17O", "quadrupole_coupling_size_MHz": 4.46, "highest_NQR_line_MHz": 1.33}}}, "structure": {"cell": {"a": 3.963, "c": 20.947}, "sites": [["Ba", "4e", 0, 0, 0.1818], ["La", "2a", 0, 0, 0], ["Fe", "4e", 0, 0, 0.4062], ["O", "2b", 0, 0, 0.5], ["O", "4e", 0, 0, 0.3131], ["O", "8g", 0, 0.5, 0.0862]], "relaxed_in": "r²SCAN+U (U = 2.5 eV on Fe)", "starting_structure": "a guess, made by putting other elements into another crystal's structure, and relaxing or resizing it with learned potentials"}, "ground_state": {"method": "r²SCAN+U", "program": "dft", "energy_above_hull_meV_per_atom": 10, "magnetic_order": "ferromagnetic", "kind_of_order_is_decided_in_this_method": false}, "notes_on_the_results": {"notes": ["At La, a coarser mesh of k-points changes the gradient by 19%.", "At Ba, Fe, O1, O2 and O3, a coarser mesh of k-points may change the gradient by up to a quarter, or by 0.04 × 10²¹ V/m² where it is small.", "The remaining notes are on the crystal's structure and ground state.", "The magnetic order is undecided, since the lowest states are too close to rank with confidence.", "The electrons with a U may settle in several states, and this is the lowest that a search found in this cell.", "The crystal comes out as a metal with its U, which suits insulators: a U favours moments, and an order of charges or orbitals that would open a gap can be missed."]}, "run_times": {"this_property": ["r²SCAN+U single point with electric field gradients, 2 runs (12 atoms, spin-polarised): 20 s (675 k-points) and 40 s (1,152 k-points) on 16 vCPUs (AMD EPYC)."]}}